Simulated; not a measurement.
{"formula": "Hf2RuPdBi2", "space_group": "I-42d", "property": "point defect", "of": {"defect": "Bi vacancy"}, "method": {"name": "HSE06 supercell at one k-point, with the atoms held where r²SCAN left them after a search in PBEsol, and corrected for its size", "program": "VASP 6.6.1, with our DFT code for the band gap and the permittivities, our DFT code for the step to the valence-band top, and pydefect 0.10.1 for the correction", "known_error": "This sort of defect wasn't checked systematically, but donors' levels deeper than 0.1 eV were 0.3 eV from measured ones on average, and anion vacancies' 0.5 eV. Any check of this hybrid's levels against measurement, here or in the notes, used r²SCAN's step from the supercell's highest filled level to the valence-band top. None was repeated with the hybrid's own step, which is used here. That step is calculated in our DFT code, and is taken to be the same in VASP."}, "notes": ["Charges from +3 to −3 were calculated, in a supercell of 60 atoms whose images lie 12.0 Å apart. There, at one mean-value k-point, away from Γ, VASP relaxed 17 defect structures with PBEsol, and then, with r²SCAN, the best at each charge that the defect held. A relaxation stops, often at its first step in the second functional, once it is predicted to gain under 4 meV more in the first or 8 meV in the second, and that gain is counted. One that runs out of steps may have up to 50 meV left. The size correction (after Kumagai and Oba) uses a static permittivity of 25 to 26 by axis, from our DFT code's perturbation theory with r²SCAN. That functional gives this crystal a direct gap of only 0.34 eV, so the permittivity is a rough one, from a coarse k-mesh that avoids the points of high symmetry.", "This method has missed carriers that trap themselves on low-spin Co in its oxides, so it may miss one on Pd and Ru here, and a level near a band edge may in truth be deeper.", "Each charge's spin was chosen at a k-point that splits degenerate levels, and in PBEsol unless another came close there, so a higher one may be the true one.", "The remaining notes are on the crystal's structure and ground state.", "Without spin–orbit coupling, the gap in r²SCAN of a compound of Pb, Bi or Po can be far wider than the real one, as it is in PbTe and Bi₂Te₃."], "caution": "Some of these results are doubtful; see the notes after them.", "structure": {"cell": {"a": 6.424, "c": 12.797}, "sites": [["Hf", "8d", 0.2403, 0.25, 0.125], ["Ru", "4a", 0, 0, 0], ["Pd", "4b", 0, 0, 0.5], ["Bi", "8d", 0.7517, 0.25, 0.125]], "relaxed_in": "r²SCAN", "starting_structure": "a calculated one from the Open Quantum Materials Database"}, "values": {"host_band_gap_eV": 0.55, "stable_charges": [1, 0], "further_charges_may_be_stable": true, "transition_levels": [{"charges": "+1/0", "above_valence_band_eV": 0.45, "below_conduction_band_eV": 0.1}]}, "ground_state": {"method": "r²SCAN", "program": "our DFT code", "energy_above_hull_meV_per_atom": 31, "magnetic_order": "none"}, "notes_on_the_results": {"notes": ["VASP then ran HSE06 on four of the defect's structures and on the perfect cell, with the atoms held. Those are the states that were stable in r²SCAN or might become so, and the hybrid hasn't tested any other charge. The valence-band top is the perfect cell's highest level, moved by HSE06's own step from its k-point to the true top, and the gap of 0.6 eV is HSE06's by our DFT code. These values leave out spin–orbit coupling, which widens the ground state's gap by 0.03 eV. The step from the perfect cell's highest filled level to the valence-band top is 0.50 eV, by two HSE06 runs in our DFT code on r²SCAN's structures: the perfect supercell at its one k-point, and the crystal's own cell on a k-mesh. Having only one k-point shifts that level, usually downwards through the exact exchange, and counting the step from it cancels that error.", "A charge of −1 isn't counted, since its last carriers may belong to the host, and stay near the defect only in so small a cell. But it may be a real state of the defect.", "As the Fermi level rises through the gap, the defect's charge seems to go from +1 to 0, then −1. (+1/0) lies 0.45 eV above the valence-band top and 0.10 eV below the conduction-band bottom.", "At a charge of +1, its 2 nearest Ru (at first 2.77 Å away) move by under 0.05 Å on average, its 2 nearest Pd (at first 2.78 Å away) move about 0.1 Å inwards, and its 6 nearest Hf (at first 3.14 to 3.29 Å away) move by under 0.05 Å on average. At a charge of 0, with one unpaired electron and 62% of the atoms' spin on four Hf and one Pd, its 2 nearest Ru (at first 2.77 Å away) move by under 0.05 Å on average, its 2 nearest Pd (at first 2.78 Å away) move about 0.1 Å inwards, and its 6 nearest Hf (at first 3.14 to 3.29 Å away) move by under 0.05 Å on average. At a charge of −1, with two unpaired electrons and 64% of the atoms' spin on five Hf and one Pd, its 2 nearest Ru (at first 2.77 Å away) move about 0.05 Å outwards, its 2 nearest Pd (at first 2.78 Å away) move about 0.05 Å inwards, and its 6 nearest Hf (at first 3.14 to 3.29 Å away) move about 0.05 Å inwards.", "Separate calculations, on this crystal or similar ones, suggest that, at a charge of −1, −2 or −3, the vacancy may have a lower structure than this search found, in which an atom of another element has left its own site for the empty one. So the values that this is estimated to change most aren't given, and others may be off by some tenths of an eV. The other values and notes are for the structures that were found, which may persist behind a barrier that wasn't calculated."]}, "run_times": {"this_property": ["Our DFT code, r²SCAN single point (12 atoms, 32 k-points): 10 s on 4 vCPUs (AMD EPYC).", "Our DFT code, HSE06 single point with band energies (12 atoms, 75 k-points, bands at 2 k-points): 2.3 min on 16 vCPUs (AMD EPYC).", "Our DFT code, r²SCAN single point with band energies (12 atoms, 75 k-points, bands at 4 k-points): 17 s on 4 vCPUs (AMD EPYC).", "Our DFT code, r²SCAN DFPT permittivity and Born charges with their ground state (12 atoms, 32 k-points): 19 min on 4 vCPUs (AMD EPYC).", "Our DFT code, r²SCAN DFPT Γ-point phonons with their ground state (12 atoms, 32 k-points): 15 min on 16 vCPUs (AMD EPYC).", "pydefect, finite-size charge corrections, 23 runs: 2 to 4 s each on 4 vCPUs, summing to 52 s.", "Our DFT code, HSE06 single point of the perfect supercell for the step to the valence-band top (60 atoms, 1 k-point): 27 s on 16 vCPUs (Intel Xeon).", "Our DFT code, HSE06 single point with band edges for the step to the valence-band top (12 atoms, 100 k-points): 36 s on 16 vCPUs (Intel Xeon).", "Its runs, timed or not, include those on the perfect crystal, and the semilocal search for the defect's structures."]}}